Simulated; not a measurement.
{"formula": "GaAs", "space_group": "F-43m", "property": "the optical frequencies, with the atoms that move in each", "method": {"name": "lattice dynamics at Γ, starting from the crystal as relaxed in LDA", "program": "our DFT code", "run_in": "LDA", "as_run": ["Our DFT code calculated the vibrations at Γ by perturbation theory in LDA, for the relaxed crystal."], "in_general": "The harmonic frequencies at the zone centre of the primitive cell are calculated in the ground state's own method and magnetic order, for a metal or an insulator. They leave out the longitudinal shift, anharmonicity and the rest of the zone, so they can't show that a crystal is stable. Against 15 or more crystals' measurements, r²SCAN's and HSE06's highest frequency was typically 2 or 3% off, more if soft. Our DFT code gives the force constants, or VASP the forces on displaced atoms, from which our own scripts take them. The scripts impose the crystal's symmetry and the acoustic sum rule, and find the modes."}, "notes": ["Our DFT code calculated the vibrations at Γ by perturbation theory in LDA, for the relaxed crystal."], "values": {"lowest_optical_vibration_at_Γ_in_cm⁻¹": 269, "highest_vibration_at_Γ_without_the_longitudinal_shift_in_cm⁻¹": 269}, "structure": {"cell": {"a": 5.602}, "sites": [["Ga", "4a", 0, 0, 0], ["As", "4c", 0.25, 0.25, 0.25]], "relaxed_in": "LDA", "starting_structure": "a measured one from the Crystallography Open Database"}, "notes_on_the_results": {"notes": ["Optical vibrations at Γ in cm⁻¹: 269 (×3). Its kinetic energy is 52% Ga and 48% As. In a polar crystal these are the transverse frequencies.", "Each element's frequency in cm⁻¹, if one of its atoms moved in every primitive cell, all in step, with the other atoms held, as a root mean square over sites and directions: Ga 194 and As 187. That leaves out the forces between an atom and its own copies, the nearest 4.0 Å away, so an atom that moved alone could be far faster. The root mean square of all the frequencies at Γ, with the three acoustic ones as zero, is 190 cm⁻¹."]}, "run_times": {"this_calculation": ["Our DFT code, LDA DFPT Γ-point phonons with their ground state (2 atoms, 1,024 k-points): 7 s on 4 vCPUs (Intel Xeon)."]}}